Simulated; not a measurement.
{"formula": "Sr8Ga2P", "space_group": "C2/m", "property": "Bader charges", "method": {"name": "r²SCAN, with Bader's analysis of the density", "program": "our DFT code", "known_error": "In our tests on over 100 crystals, our DFT code's and VASP's mean charges of an element differed by 0.01 e in the median, and by about 0.3 e at most, in perchlorates, where our DFT code's match a calculation with all the electrons."}, "notes": ["Sites are numbered by element in the order of the structure's list, and are given only where an element's atoms differ by 0.05 e or more.", "A Bader charge is not an oxidation state: in a salt it's usually smaller, and in an alloy it also counts how the atoms share the space.", "Our own script averages the atoms' charges, and gives any maximum of the density on a bond between two like atoms of a non-metal or metalloid to those atoms."], "caution": "Some of these results are doubtful; see the notes after them.", "values": {"mean_charges_e": null}, "structure": {"cell": {"a": 20.599, "b": 4.342, "c": 10.679, "beta": 92.5}, "sites": [["Sr", "4i", 0.0975, 0, 0.5444], ["Sr", "4i", 0.1469, 0, 0.9692], ["Sr", "4i", 0.2759, 0, 0.6834], ["Sr", "4i", 0.4913, 0, 0.8086], ["Ga", "4i", 0.338, 0, 0.2634], ["P", "2a", 0, 0, 0]], "relaxed_in": "r²SCAN", "starting_structure": "a calculated one from the Alexandria database"}, "ground_state": {"method": "r²SCAN", "program": "our DFT code", "energy_above_hull_meV_per_atom": 61, "magnetic_order": "ferromagnetic", "kind_of_order_is_decided_in_this_method": false}, "notes_on_the_results": {"notes": ["A run for this analysis departs from the ground state's: a moment differs by 1.02 μB. So one of the two isn't converged, or they are in different states. For that reason its figures, which follow, don't count as the crystal's values.", "Bader charges, in e, as each element's mean: Sr +0.89, Ga −2.47 and P −2.16.", "Where an element's atoms differ, their charges by site are: Sr1 +0.46, Sr2 +1.20, Sr3 +0.65 and Sr4 +1.24.", "The atoms' regions have mean volumes, in Å³, of: Sr 37.5, Ga 65.6 and P 46.1.", "The remaining notes are on the crystal's structure and ground state.", "The magnetic order is undecided, since no order with opposed spins was tried. DFT often gives a metal weak moments that the real one lacks, so this one's may not be real."]}, "run_times": {"this_property": ["Our DFT code, r²SCAN single point with Bader charges, 2 runs (11 atoms, 192 k-points, spin-polarised): 2.8 to 5.9 min each on 16 vCPUs (AMD EPYC)."]}}